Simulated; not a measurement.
{"formula": "HfRhSb", "space_group": "F-43m", "property": "band gap", "method": {"name": "HSE06, without phonons or spin–orbit coupling, but for the values that name the coupling", "program": "dft"}, "notes": ["HSE06's band edges were sought on its k-mesh, at points where the ground state's bands lie at or near their edges, and where its own levels pointed to a narrower gap. So a place that symmetry doesn't fix is usually taken from those bands, and is only rough.", "The change that spin–orbit coupling makes to the gap is from HSE06 made self-consistent with it.", "Coordinates of k are in the reciprocal axes of the conventional cell."], "caution": "The crystal's structure or ground state is in some doubt; see the notes after the results.", "values": {"band_gap_eV": 1.47, "gap_type": "indirect", "valence_top_at": "Γ", "conduction_bottom_at": "X", "least_direct_gap_eV": 2.18, "least_direct_gap_at": "near k = (0.13, 0.06, 0)", "band_gap_with_spin_orbit_eV": 1.45, "least_direct_gap_with_spin_orbit_eV": 2.15}, "structure": {"cell": {"a": 6.265}, "sites": [["Hf", "4a", 0, 0, 0], ["Rh", "4c", 0.25, 0.25, 0.25], ["Sb", "4b", 0.5, 0.5, 0.5]], "relaxed_in": "r²SCAN", "starting_structure": "a calculated one from the Open Quantum Materials Database"}, "ground_state": {"method": "r²SCAN", "program": "dft", "energy_above_hull_meV_per_atom": 0, "band_gap_eV": 1.24, "band_gap_with_spin_orbit_eV": 1.21, "magnetic_order": "none"}, "notes_on_the_results": {"notes": ["The remaining notes are on the crystal's structure and ground state.", "Learned potentials relaxed some other structures of this formula and put them higher, and DFT didn't calculate them, so one may still be lower."], "on_the_method": {"known_error": "In our tests on 13 compounds of Ru, Rh or Os without moments, to which it gave under 2.3 eV, HSE06's gap was always wider than the measured one, by 0.35 eV on average."}}, "run_times": {"this_property": ["HSE06 single point with band energies, 2 runs (3 atoms, bands at 1 k-point): 8 s (4×4×4 k-mesh) and 14 s (6×6×6 k-mesh) on 16 vCPUs (AMD EPYC).", "HSE06+SOC single point with band energies (3 atoms, 4×4×4 k-mesh, bands at 1 k-point): 36 s on 16 vCPUs (AMD EPYC).", "Together these used 15 vCPU-minutes."]}}